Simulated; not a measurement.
{"formula": "Cs4AuHF2", "space_group": "P2/m", "property": "band gap", "method": {"name": "HSE06, without phonons or spin–orbit coupling, but for the values that name the coupling", "program": "dft", "known_error": "In our tests on 150 semiconductors to which it gave 1 to 4 eV, HSE06 missed the measured gap by 0.3 eV on average, and was up to about 1 eV too narrow in ionic ones."}, "notes": ["The change that spin–orbit coupling makes to the gap is from HSE06 made self-consistent with it.", "In our tests on 16 gaps under 4 eV, HSE06 with the coupling was 0.2 eV narrower than measured on average, and it can be 1 eV narrower in an ionic crystal.", "Coordinates of k are in the reciprocal axes of the conventional cell."], "structure": {"cell": {"a": 7.719, "b": 4.399, "c": 7.963, "beta": 108.65}, "sites": [["Cs", "2m", 0.2542, 0, 0.7221], ["Cs", "2n", 0.2748, 0.5, 0.2939], ["Au", "1a", 0, 0, 0], ["H", "1e", 0.5, 0.5, 0], ["F", "1f", 0, 0.5, 0.5], ["F", "1g", 0.5, 0, 0.5]], "relaxed_in": "r²SCAN+rVV10", "starting_structure": "a calculated one from the Alexandria database"}, "values": {"band_gap_eV": 3.13, "gap_type": "indirect", "valence_top_at": "zone-boundary point k = (0.5, 0.5, 0)", "conduction_bottom_at": "zone-boundary point k = (0.5, 0.5, −0.5)", "least_direct_gap_eV": 3.22, "least_direct_gap_at": "zone-boundary point k = (0.5, 0.5, −0.5)", "band_gap_with_spin_orbit_eV": 3.05, "least_direct_gap_with_spin_orbit_eV": 3.14}, "ground_state": {"method": "r²SCAN+rVV10", "program": "dft", "energy_above_hull_meV_per_atom": 69, "band_gap_eV": 2.47, "band_gap_with_spin_orbit_eV": 2.38, "magnetic_order": "none"}, "run_times": {"this_property": ["HSE06 single point with band energies, 2 runs (8 atoms): 8 s (18 k-points, bands at 2 k-points) and 13 s (48 k-points, bands at 4 k-points) on 16 vCPUs (Intel Xeon).", "HSE06+SOC single point with band energies (8 atoms, 18 k-points, bands at 2 k-points): 44 s on 16 vCPUs (AMD EPYC).", "Together these used 17 vCPU-minutes."]}}